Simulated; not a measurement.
{"material": "amorphous SiO₂/largely crystalline HfO₂ with an oxide layer of 75% Ga and 25% Al", "family": "dipole layers between amorphous silica and largely crystalline hafnia", "design": {"dopant": "Al", "codopant": "Ga", "share": 75}, "added_cations_1e14_per_cm2": {"Al": 1.81, "Ga": 5.44}, "method": "Learned potentials made this structure. NEP89 quenched the two films, and PET-MAD relaxed them, and then, with every mass set to 25 u, melted the middle of the stack at 5000 K, held it at 3200 K for 4.5 ps, cooled it to 1400 K in 9 ps and then to 100 K, and relaxed it. r²SCAN at 500 eV (PAW, Γ point, dipole correction) then relaxed it for up to 12 steps, towards 0.12 eV/Å. Atoms tagged 0 stayed where the potentials put them, and those tagged 2 moved as one body. The undoped stacks' and crystalline oxides' values were calculated beforehand in the DFT code, with the same PAW files. A threshold shift is the vacuum step of a blank, which is the same stack with a layer of HfO₂, less this stack's.", "check_against_measurements": "This method missed its check: for six elements, differences between mean shifts were 0.32 V off, where 0.25 was allowed and predicting no change gives 0.44. That supports a large change's direction, and not its size. The other quantities are unchecked. Measured with Al alone, in other stacks: +40 mV for each 10¹⁴/cm² (Suarez-Segovia et al., IEEE Electron Device Letters), and +0.12 V for 0.56 nm of its oxide (Zheng et al., IEEE Transactions on Electron Devices, 2022). No measured shift was compared for Ga.", "limits": "There is no silicon channel, gate metal or fixed charge, and the layer was put at the interface by hand. The potentials have no explicit long-range electrostatics. PET-MAD's energies favour large dipoles more than r²SCAN's do, so it probably exaggerates differences between layers. The slab's free faces can set its gap. The melt's height is fixed by an assumed volume for each oxide, which the added thickness mostly repeats.", "note": "This is one small glass. Its step scatters from glass to glass by 0.6 to 1.2 V, depending on the layer, so only the mean of many is a prediction. A state's shares are as the DFT code divides it among the atoms, and another division would give other shares.", "zero_of_the_shifts": "The blank only adds HfO₂ to HfO₂, which should shift nothing, yet its vacuum step lies 0.26 ± 0.05 V from that of the stack with no layer, for an unknown cause. So the zero of these shifts is unsure by about that much, and those from the blank were mostly more negative than the measured ones.", "threshold_shift_of_all_cells_V": {"mean": 0.098, "standard_error": 0.073, "cells": 128, "mean_from_the_stack_with_no_layer": 0.363}, "r2SCAN": {"vacuum_step_hafnia_less_silica_eV": -0.635, "slab_gap_eV": 4.184, "highest_filled_state_shares": {"Si": 0.0, "O": 0.95, "Hf": 0.04, "Ga": 0.01, "Al": 0.0}, "lowest_empty_state_shares": {"Si": 0.13, "O": 0.54, "Hf": 0.11, "Ga": 0.2, "Al": 0.01}, "threshold_shift_V": 0.014, "largest_force_left_eV_per_angstrom": 0.062, "dopants": {"Al": {"effective_coordination_number": 3.94, "oxygen_bond_angstrom": 1.768, "share_of_its_oxygens_on_Si": 0.62, "share_of_its_oxygens_on_Hf": 0.38}, "Ga": {"effective_coordination_number": 4.1, "oxygen_bond_angstrom": 1.882, "share_of_its_oxygens_on_Si": 0.32, "share_of_its_oxygens_on_Hf": 0.77}}, "Si_O_Si_bridges": 40, "oxygens_on_one_Si": 16, "O_O_bonds": 0}, "structure_from_the_learned_potentials": {"cell_angstrom": [10.5, 10.5, 29.0], "elements": "Si O O Si Si O O O O Si O O O Si O Si O Si O O O O Si O Si Si Si Si O O Si O O O Si Si Si Si O O O O Si O O O Si O O O O O O O O Si O O O O O O O O O Si O Si O Si O Si O O O Hf O O Hf O Hf Hf Hf O O Hf Hf O Hf O O O Hf O Hf O O O O O Hf Hf O O Hf O Hf O O O O O O Hf Hf O O Hf O O O O O Hf O Hf O O O Hf O Hf O O O Hf Hf O O Hf O O O O Ga O Al Ga O Al O O O O Ga O O Ga O O O Ga Ga O", "tags": "01111010111010101101110001110011001101001000010100111111110111100010000121221121212121122221121111212221221111211112212212112222221221121211212111111111111111111111", "positions_angstrom": [[6.169, 8.598, 8.643], [0.903, 10.387, 11.508], [9.816, 3.163, 9.815], [10.009, 9.955, 10.948], [6.865, 6.369, 13.583], [3.147, 6.063, 6.883], [4.082, 5.095, 13.974], [7.966, 6.501, 6.14], [5.453, 8.54, 10.137], [8.559, 8.107, 12.369], [6.09, 6.448, 15.031], [3.481, 0.656, 8.303], [7.223, 7.947, 13.302], [1.668, 5.991, 7.574], [5.758, 10.03, 12.481], [1.436, 3.488, 6.274], [4.072, 3.944, 11.628], [5.062, 4.464, 12.8], [7.749, 8.847, 8.834], [9.275, 5.413, 16.787], [5.182, 0.786, 10.328], [1.76, 7.0, 11.796], [9.06, 3.06, 6.62], [9.16, 4.525, 7.264], [2.323, 1.757, 8.491], [10.287, 4.018, 11.12], [4.46, 6.513, 14.697], [0.99, 6.764, 10.438], [2.502, 4.258, 5.261], [5.231, 5.897, 5.483], [8.754, 7.812, 9.558], [5.924, 5.816, 12.38], [0.892, 1.212, 9.012], [1.892, 6.64, 9.053], [4.975, 9.832, 11.096], [4.393, 2.355, 16.623], [6.396, 6.218, 6.627], [2.368, 0.155, 12.179], [6.425, 4.864, 7.564], [9.197, 1.808, 7.653], [8.17, 5.524, 13.812], [5.918, 7.503, 7.483], [6.14, 3.351, 6.988], [2.119, 2.193, 6.938], [5.834, 2.175, 8.057], [2.901, 2.9, 9.5], [3.899, 4.96, 5.911], [3.385, 9.642, 11.426], [10.445, 3.09, 5.68], [4.702, 3.563, 6.238], [2.218, 0.066, 13.75], [2.837, 1.654, 11.824], [10.371, 5.605, 10.604], [9.225, 3.616, 12.237], [4.296, 7.821, 13.787], [2.8, 3.082, 11.124], [1.353, 3.734, 11.466], [9.243, 0.491, 9.977], [7.493, 2.953, 6.105], [9.856, 8.296, 17.667], [8.124, 7.346, 10.96], [10.279, 8.422, 10.083], [3.638, 6.681, 16.062], [9.209, 6.753, 8.471], [0.376, 6.528, 6.653], [5.028, 0.92, 8.722], [1.762, 7.779, 17.622], [9.854, 1.72, 9.136], [5.696, 10.062, 8.222], [9.309, 6.097, 7.023], [1.32, 4.409, 7.634], [2.067, 6.79, 16.365], [7.362, 10.092, 21.921], [7.308, 8.621, 18.012], [2.108, 2.356, 23.687], [5.612, 3.728, 22.211], [6.774, 6.175, 17.781], [8.977, 6.294, 19.31], [3.864, 6.311, 23.314], [2.118, 8.595, 19.978], [2.112, 3.726, 22.214], [8.295, 7.23, 16.736], [9.111, 8.978, 22.214], [7.734, 0.636, 17.974], [5.615, 5.166, 23.738], [7.421, 2.025, 19.582], [0.274, 7.562, 19.45], [7.36, 7.566, 21.73], [0.364, 6.313, 23.314], [0.359, 7.565, 21.73], [9.112, 7.607, 23.687], [5.655, 8.688, 20.158], [5.85, 10.176, 17.534], [5.614, 10.416, 23.737], [2.019, 4.497, 18.476], [4.16, 8.905, 18.141], [7.529, 3.497, 18.05], [9.118, 3.475, 20.075], [2.109, 7.606, 23.689], [2.274, 0.837, 19.686], [2.111, 8.977, 22.215], [7.364, 6.313, 23.313], [3.857, 7.565, 21.731], [1.264, 7.493, 15.099], [0.362, 1.063, 23.312], [0.362, 10.09, 21.924], [0.348, 1.869, 19.649], [5.612, 6.176, 19.995], [5.678, 0.911, 19.503], [0.677, 2.267, 15.281], [0.358, 2.314, 21.728], [3.65, 5.784, 18.568], [3.869, 0.833, 17.621], [10.474, 4.02, 15.584], [7.215, 7.353, 19.642], [9.112, 10.416, 23.737], [3.855, 2.314, 21.728], [5.463, 4.81, 18.407], [0.364, 4.842, 21.924], [2.113, 10.415, 23.738], [2.128, 3.318, 20.103], [5.609, 2.358, 23.683], [0.562, 4.981, 14.039], [4.024, 7.548, 19.629], [2.115, 5.165, 23.739], [3.862, 1.064, 23.312], [9.109, 2.358, 23.683], [3.862, 4.841, 21.924], [5.61, 7.607, 23.685], [9.112, 3.728, 22.212], [0.257, 3.342, 18.067], [7.363, 1.064, 23.31], [3.861, 10.09, 21.924], [9.071, 0.967, 20.077], [1.531, 5.256, 16.594], [5.611, 8.978, 22.213], [3.964, 1.927, 19.653], [7.357, 2.317, 21.727], [5.598, 3.455, 19.984], [2.342, 9.939, 18.141], [9.113, 5.166, 23.737], [1.057, 5.807, 19.489], [7.363, 4.843, 21.922], [3.75, 3.208, 18.017], [9.013, 10.006, 18.7], [1.503, 10.175, 16.235], [1.949, 1.099, 15.126], [5.556, 9.131, 13.998], [5.868, 9.49, 15.709], [7.995, 3.809, 13.448], [6.255, 3.466, 13.273], [8.845, 9.658, 12.019], [9.009, 8.457, 15.344], [9.064, 8.716, 20.097], [7.055, 3.022, 16.269], [0.3, 0.1, 18.518], [8.438, 3.199, 15.098], [9.148, 4.576, 18.536], [5.361, 3.865, 16.428], [3.366, 2.108, 15.443], [9.894, 7.535, 12.926], [0.844, 6.63, 13.407], [0.176, 8.887, 15.946], [5.883, 1.566, 16.507]]}, "structure_after_r2SCAN": {"cell_angstrom": [10.5, 10.5, 29.0], "elements": "Si O O Si Si O O O O Si O O O Si O Si O Si O O O O Si O Si Si Si Si O O Si O O O Si Si Si Si O O O O Si O O O Si O O O O O O O O Si O O O O O O O O O Si O Si O Si O Si O O O Hf O O Hf O Hf Hf Hf O O Hf Hf O Hf O O O Hf O Hf O O O O O Hf Hf O O Hf O Hf O O O O O O Hf Hf O O Hf O O O O O Hf O Hf O O O Hf O Hf O O O Hf Hf O O Hf O O O O Ga O Al Ga O Al O O O O Ga O O Ga O O O Ga Ga O", "tags": "01111010111010101101110001110011001101001000010100111111110111100010000121221121212121122221121111212221221111211112212212112222221221121211212111111111111111111111", "positions_angstrom": [[6.169, 8.598, 8.643], [0.856, 10.371, 11.537], [9.835, 3.181, 9.764], [9.971, 9.942, 10.951], [6.919, 6.231, 13.575], [3.147, 6.063, 6.883], [4.153, 4.893, 13.981], [7.966, 6.501, 6.14], [5.453, 8.513, 10.125], [8.58, 8.026, 12.359], [6.145, 6.278, 15.025], [3.481, 0.656, 8.303], [7.249, 7.815, 13.288], [1.668, 5.991, 7.574], [5.676, 9.924, 12.494], [1.436, 3.488, 6.274], [4.107, 3.845, 11.608], [5.118, 4.313, 12.779], [7.749, 8.847, 8.834], [9.371, 5.044, 16.777], [5.186, 0.758, 10.331], [1.8, 6.896, 11.819], [9.06, 3.06, 6.62], [9.16, 4.525, 7.264], [2.323, 1.757, 8.491], [10.304, 3.974, 11.103], [4.512, 6.314, 14.7], [1.041, 6.674, 10.461], [2.502, 4.258, 5.261], [5.231, 5.897, 5.483], [8.759, 7.812, 9.553], [5.972, 5.675, 12.379], [0.892, 1.212, 9.012], [1.892, 6.64, 9.053], [4.947, 9.793, 11.074], [4.488, 2.006, 16.624], [6.396, 6.218, 6.627], [2.351, 0.078, 12.146], [6.425, 4.864, 7.564], [9.197, 1.808, 7.653], [8.213, 5.367, 13.815], [5.918, 7.503, 7.483], [6.14, 3.351, 6.988], [2.119, 2.193, 6.938], [5.834, 2.175, 8.057], [2.916, 2.88, 9.502], [3.899, 4.96, 5.911], [3.341, 9.608, 11.305], [10.445, 3.09, 5.68], [4.702, 3.563, 6.238], [2.29, -0.147, 13.707], [2.797, 1.597, 11.841], [10.378, 5.569, 10.603], [9.247, 3.513, 12.195], [4.304, 7.61, 13.782], [2.806, 3.021, 11.129], [1.373, 3.709, 11.436], [9.226, 0.523, 10.01], [7.493, 2.953, 6.105], [9.907, 7.952, 17.68], [8.141, 7.291, 10.94], [10.245, 8.465, 10.064], [3.692, 6.431, 16.066], [9.209, 6.753, 8.471], [0.376, 6.528, 6.653], [5.028, 0.92, 8.722], [1.804, 7.443, 17.628], [9.854, 1.72, 9.136], [5.696, 10.062, 8.222], [9.309, 6.097, 7.023], [1.32, 4.409, 7.634], [2.119, 6.475, 16.359], [7.447, 9.654, 21.92], [7.336, 8.2, 17.988], [2.194, 1.918, 23.686], [5.698, 3.29, 22.21], [6.856, 5.753, 17.763], [9.059, 5.908, 19.261], [3.949, 5.873, 23.313], [2.202, 8.194, 19.988], [2.197, 3.288, 22.213], [8.348, 6.846, 16.732], [9.197, 8.54, 22.213], [7.819, 0.209, 17.991], [5.7, 4.728, 23.737], [7.511, 1.617, 19.576], [0.359, 7.178, 19.459], [7.446, 7.128, 21.729], [0.449, 5.875, 23.313], [0.444, 7.127, 21.729], [9.197, 7.169, 23.686], [5.734, 8.273, 20.154], [5.919, 9.8, 17.547], [5.699, 9.978, 23.736], [2.097, 4.118, 18.458], [4.227, 8.536, 18.159], [7.634, 3.099, 18.036], [9.207, 3.075, 20.069], [2.194, 7.168, 23.688], [2.367, 0.446, 19.693], [2.196, 8.539, 22.214], [7.449, 5.874, 23.312], [3.942, 7.127, 21.73], [1.308, 7.212, 15.117], [0.448, 0.625, 23.311], [0.447, 9.652, 21.923], [0.438, 1.484, 19.655], [5.691, 5.762, 19.987], [5.759, 0.51, 19.496], [0.766, 2.014, 15.24], [0.444, 1.876, 21.727], [3.722, 5.41, 18.548], [3.949, 0.471, 17.616], [10.54, 3.767, 15.513], [7.284, 6.947, 19.637], [9.197, 9.978, 23.736], [3.941, 1.876, 21.727], [5.535, 4.423, 18.413], [0.449, 4.404, 21.924], [2.198, 9.977, 23.737], [2.219, 2.933, 20.088], [5.695, 1.919, 23.682], [0.55, 4.8, 13.986], [4.092, 7.156, 19.627], [2.2, 4.726, 23.738], [3.948, 0.625, 23.311], [9.195, 1.919, 23.682], [3.948, 4.403, 21.923], [5.695, 7.169, 23.685], [9.198, 3.29, 22.211], [0.353, 2.968, 18.065], [7.448, 0.626, 23.309], [3.947, 9.652, 21.923], [9.166, 0.573, 20.075], [1.616, 4.927, 16.562], [5.697, 8.54, 22.212], [4.054, 1.535, 19.65], [7.443, 1.879, 21.726], [5.691, 3.044, 19.984], [2.427, 9.582, 18.128], [9.199, 4.728, 23.736], [1.139, 5.423, 19.468], [7.448, 4.405, 21.921], [3.856, 2.84, 18.019], [9.116, 9.609, 18.708], [1.56, 9.87, 16.219], [2.01, 0.809, 15.13], [5.517, 8.956, 13.974], [5.862, 9.219, 15.692], [8.028, 3.649, 13.425], [6.303, 3.299, 13.207], [8.818, 9.593, 12.024], [9.062, 8.104, 15.368], [9.133, 8.313, 20.097], [7.136, 2.704, 16.251], [0.397, -0.284, 18.523], [8.483, 2.97, 15.038], [9.245, 4.175, 18.522], [5.436, 3.525, 16.402], [3.45, 1.77, 15.454], [9.94, 7.463, 12.884], [0.83, 6.475, 13.405], [0.21, 8.58, 15.99], [5.985, 1.236, 16.567]]}, "run_times": ["melt and quench of 2 cells with the learned potential PET-MAD, 64 runs (164 atoms): 2,758 to 4,999 s each on 4 vCPUs (AMD EPYC, Intel Xeon).", "r²SCAN relaxation, 128 runs (164 atoms): 114 to 558 s each on 16 vCPUs (AMD EPYC, Intel Xeon).", "HSE06 single point, 4 runs (164 atoms): 427 to 525 s each on 16 vCPUs (AMD EPYC)."]}